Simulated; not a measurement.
{"material": "amorphous SiO₂/largely crystalline HfO₂ with an oxide layer of 75% Ti and 25% Mo", "family": "dipole layers between amorphous silica and largely crystalline hafnia", "design": {"dopant": "Ti", "codopant": "Mo", "share": 25}, "added_cations_1e14_per_cm2": {"Mo": 1.81, "Ti": 5.44}, "method": "Learned potentials made this structure. NEP89 quenched the two films, and PET-MAD relaxed them, and then, with every mass set to 25 u, melted the middle of the stack at 5000 K, held it at 3200 K for 4.5 ps, cooled it to 1400 K in 9 ps and then to 100 K, and relaxed it. r²SCAN at 500 eV (PAW, Γ point, dipole correction) then relaxed it for up to 12 steps, towards 0.12 eV/Å. Atoms tagged 0 stayed where the potentials put them, and those tagged 2 moved as one body. The undoped stacks' and crystalline oxides' values were calculated beforehand in the DFT code, with the same PAW files. A threshold shift is the vacuum step of a blank, which is the same stack with a layer of HfO₂, less this stack's.", "check_against_measurements": "This method missed its check: for six elements, differences between mean shifts were 0.32 V off, where 0.25 was allowed and predicting no change gives 0.44. That supports a large change's direction, and not its size. The other quantities are unchecked. No measured shift was compared for Mo. Measured with Ti alone, in other stacks: about +0.25 V for 1 nm of its oxide (Maeng et al., Applied Physics Letters 96, 082905, 2010).", "limits": "There is no silicon channel, gate metal or fixed charge, and the layer was put at the interface by hand. The potentials have no explicit long-range electrostatics. PET-MAD's energies favour large dipoles more than r²SCAN's do, so it probably exaggerates differences between layers. The slab's free faces can set its gap. The melt's height is fixed by an assumed volume for each oxide, which the added thickness mostly repeats.", "note": "This is one small glass. Its step scatters from glass to glass by 0.6 to 1.2 V, depending on the layer, so only the mean of many is a prediction. A state's shares are as the DFT code divides it among the atoms, and another division would give other shares.", "zero_of_the_shifts": "The blank only adds HfO₂ to HfO₂, which should shift nothing, yet its vacuum step lies 0.26 ± 0.05 V from that of the stack with no layer, for an unknown cause. So the zero of these shifts is unsure by about that much, and those from the blank were mostly more negative than the measured ones. This layer's mean shift is negative from the blank and positive from the stack with no layer, so the calculation doesn't show which way it moves a threshold.", "threshold_shift_of_all_cells_V": {"mean": -0.128, "standard_error": 0.061, "cells": 125, "mean_from_the_stack_with_no_layer": 0.131}, "r2SCAN": {"vacuum_step_hafnia_less_silica_eV": -2.737, "slab_gap_eV": 2.148, "highest_filled_state_shares": {"Si": 0.05, "O": 0.95, "Hf": 0.0, "Ti": 0.0, "Mo": 0.0}, "lowest_empty_state_shares": {"Si": 0.01, "O": 0.34, "Hf": 0.02, "Ti": 0.21, "Mo": 0.43}, "threshold_shift_V": 0.942, "largest_force_left_eV_per_angstrom": 0.119, "dopants": {"Mo": {"effective_coordination_number": 3.53, "oxygen_bond_angstrom": 1.757, "share_of_its_oxygens_on_Si": 0.0, "share_of_its_oxygens_on_Hf": 0.29}, "Ti": {"effective_coordination_number": 4.43, "oxygen_bond_angstrom": 1.88, "share_of_its_oxygens_on_Si": 0.25, "share_of_its_oxygens_on_Hf": 0.62}}, "Si_O_Si_bridges": 46, "oxygens_on_one_Si": 6, "O_O_bonds": 0}, "structure_from_the_learned_potentials": {"cell_angstrom": [10.5, 10.5, 29.0], "elements": "Si O O Si O O Si O O O O O O O O O O O Si Si O Si O O O O Si Si O O Si O O Si Si O Si O Si Si O O O O Si Si O O O O O O O Si Si O O O Si Si Si O O Si O O O Si O O O Si O O O O Hf O O O O Hf O O O O Hf O O O O O O Hf O Hf O O Hf O O O O Hf Hf Hf Hf Hf O Hf Hf Hf Hf O Hf Hf Hf O Hf O O O O Hf O Hf O O O O O O O O O O Hf O O Hf O Hf O O O O Ti Mo O O Ti O Ti O Ti Ti O O O O O O Ti O O Mo O O O O", "tags": "00100110100011011001000010011011101100100111100001101101110010010111010111121121111211222212122221221222112121112122112211122111221212221122211211111111111111111111111111", "positions_angstrom": [[9.808, 4.388, 5.862], [6.827, 3.411, 7.656], [9.534, 6.564, 12.049], [0.954, 9.727, 6.309], [6.502, 7.398, 5.313], [4.904, 6.697, 9.711], [2.982, 4.512, 9.034], [2.878, 5.903, 8.218], [8.493, 7.514, 9.639], [0.759, 0.532, 5.324], [5.803, 4.938, 5.865], [9.678, 7.114, 7.317], [7.455, 4.775, 12.744], [4.399, 0.988, 11.329], [9.866, 4.404, 7.477], [3.09, 8.387, 9.051], [9.617, 1.076, 11.644], [4.779, 7.23, 7.15], [6.358, 0.833, 6.297], [8.84, 10.327, 10.91], [8.28, 4.0, 5.468], [10.03, 7.358, 5.754], [0.396, 3.266, 5.369], [7.738, 0.859, 7.196], [5.996, 4.103, 10.468], [0.888, 8.255, 5.628], [6.811, 3.658, 6.059], [9.831, 7.244, 10.571], [2.37, 9.849, 11.082], [4.859, 0.7, 7.014], [10.483, 4.345, 8.997], [3.108, 7.361, 11.514], [4.953, 3.817, 13.491], [3.263, 0.778, 7.448], [5.825, 3.341, 9.002], [3.238, 4.871, 10.61], [3.914, 7.117, 8.494], [10.159, 9.804, 7.331], [5.968, 1.32, 11.038], [6.037, 6.415, 6.509], [4.265, 3.652, 8.475], [9.821, 4.809, 14.303], [6.088, 1.782, 9.505], [1.548, 3.854, 8.822], [4.136, 6.173, 11.054], [0.844, 1.93, 6.174], [7.196, 6.24, 7.667], [6.655, 10.052, 5.316], [10.175, 5.834, 5.187], [1.694, 1.809, 11.009], [10.218, 5.704, 9.797], [2.39, 1.992, 6.737], [0.812, 7.864, 10.265], [2.91, 0.794, 10.624], [7.415, 8.677, 5.711], [9.361, 8.92, 11.351], [9.972, 3.061, 9.923], [3.178, 0.915, 9.044], [9.21, 0.554, 7.843], [8.287, 7.394, 8.086], [0.133, 2.295, 11.191], [6.299, 2.237, 5.453], [8.869, 8.301, 5.066], [2.302, 8.354, 10.489], [10.222, 1.77, 7.374], [0.087, 3.253, 12.466], [6.537, 2.366, 12.178], [5.975, 4.284, 12.202], [7.6, 8.695, 7.353], [8.897, 0.251, 9.371], [2.43, 9.941, 6.977], [0.537, 3.721, 13.927], [8.136, 3.691, 18.915], [5.975, 7.928, 19.607], [4.506, 2.771, 18.187], [6.254, 9.034, 23.922], [6.138, 4.054, 18.46], [3.006, 7.932, 19.448], [2.755, 9.037, 23.924], [3.736, 9.287, 14.202], [9.734, 0.304, 20.227], [9.688, 9.764, 18.258], [7.961, 0.548, 18.243], [4.5, 6.631, 21.92], [0.991, 8.465, 14.584], [10.134, 0.069, 16.238], [4.498, 2.633, 23.496], [9.752, 6.595, 23.881], [1.002, 9.356, 22.111], [2.752, 3.782, 23.934], [7.551, 6.137, 17.837], [6.249, 1.34, 23.867], [9.727, 5.809, 20.009], [2.752, 10.471, 22.391], [0.994, 1.385, 21.911], [6.254, 10.472, 22.394], [4.498, 1.381, 21.911], [3.215, 4.071, 16.159], [9.753, 10.475, 22.397], [9.754, 9.039, 23.929], [8.316, 8.581, 19.188], [4.503, 9.354, 22.105], [8.002, 1.384, 21.915], [4.504, 7.887, 23.501], [1.096, 1.668, 19.867], [8.098, 1.83, 19.863], [0.999, 2.633, 23.501], [2.872, 4.03, 18.17], [6.247, 3.782, 23.924], [1.182, 6.761, 19.745], [7.828, 6.741, 19.733], [8.071, 4.0, 15.603], [8.005, 7.888, 23.502], [6.266, 5.44, 20.256], [6.25, 5.222, 22.4], [2.751, 5.223, 22.407], [4.468, 6.633, 19.833], [7.394, 5.811, 15.163], [1.003, 7.889, 23.506], [9.75, 1.343, 23.872], [6.196, 2.658, 19.987], [2.714, 0.186, 20.2], [9.536, 4.164, 16.88], [9.752, 5.225, 22.407], [8.005, 6.633, 21.919], [2.601, 9.63, 18.298], [10.008, 2.881, 20.016], [4.549, 10.363, 18.374], [8.003, 4.107, 22.114], [8.006, 9.356, 22.109], [2.756, 5.486, 20.313], [2.752, 6.594, 23.877], [7.182, 0.158, 11.441], [2.748, 1.34, 23.862], [1.001, 4.109, 22.119], [6.255, 6.592, 23.872], [6.451, 9.58, 18.557], [0.686, 8.445, 18.77], [4.497, 4.104, 22.109], [8.0, 2.636, 23.501], [9.749, 3.784, 23.933], [4.507, 1.479, 19.759], [2.474, 0.474, 16.463], [0.998, 6.636, 21.923], [4.487, 5.382, 18.275], [9.295, 8.311, 16.72], [3.596, 4.607, 14.504], [2.793, 8.144, 14.97], [6.214, 0.5, 14.34], [8.208, 2.4, 14.367], [10.028, 4.18, 18.572], [1.136, 5.352, 18.333], [8.629, 6.003, 13.439], [6.539, 8.542, 16.746], [1.016, 1.398, 16.476], [7.715, 7.294, 16.328], [3.493, 6.527, 14.608], [6.282, 0.203, 20.292], [2.951, 8.289, 16.735], [0.658, 2.526, 15.018], [1.07, 2.826, 17.924], [1.986, 4.417, 13.736], [9.787, 9.057, 15.033], [2.776, 2.767, 19.915], [5.203, 5.803, 12.169], [7.546, 1.018, 13.487], [8.642, 7.726, 14.45], [8.79, 10.294, 13.891], [6.584, 3.468, 16.651], [0.933, 0.397, 18.32]]}, "structure_after_r2SCAN": {"cell_angstrom": [10.5, 10.5, 29.0], "elements": "Si O O Si O O Si O O O O O O O O O O O Si Si O Si O O O O Si Si O O Si O O Si Si O Si O Si Si O O O O Si Si O O O O O O O Si Si O O O Si Si Si O O Si O O O Si O O O Si O O O O Hf O O O O Hf O O O O Hf O O O O O O Hf O Hf O O Hf O O O O Hf Hf Hf Hf Hf O Hf Hf Hf Hf O Hf Hf Hf O Hf O O O O Hf O Hf O O O O O O O O O O Hf O O Hf O Hf O O O O Ti Mo O O Ti O Ti O Ti Ti O O O O O O Ti O O Mo O O O O", "tags": "00100110100011011001000010011011101100100111100001101101110010010111010111121121111211222212122221221222112121112122112211122111221212221122211211111111111111111111111111", "positions_angstrom": [[9.808, 4.388, 5.862], [6.827, 3.411, 7.656], [9.66, 6.582, 12.004], [0.954, 9.727, 6.309], [6.502, 7.398, 5.313], [4.898, 6.68, 9.713], [2.982, 4.506, 9.024], [2.878, 5.903, 8.218], [8.514, 7.503, 9.64], [0.759, 0.532, 5.324], [5.803, 4.938, 5.865], [9.678, 7.114, 7.317], [7.533, 4.824, 12.657], [4.416, 1.025, 11.339], [9.866, 4.404, 7.477], [3.132, 8.406, 9.053], [9.601, 1.106, 11.647], [4.779, 7.23, 7.15], [6.358, 0.833, 6.297], [8.852, 10.336, 10.906], [8.28, 4.0, 5.468], [10.03, 7.358, 5.754], [0.396, 3.266, 5.369], [7.738, 0.859, 7.196], [6.031, 4.12, 10.431], [0.888, 8.255, 5.628], [6.811, 3.658, 6.059], [9.889, 7.241, 10.512], [2.423, 9.844, 11.107], [4.859, 0.7, 7.014], [10.497, 4.337, 8.979], [3.105, 7.348, 11.512], [5.092, 3.777, 13.455], [3.263, 0.778, 7.448], [5.827, 3.338, 8.982], [3.239, 4.854, 10.603], [3.914, 7.117, 8.494], [10.159, 9.804, 7.331], [5.987, 1.319, 11.016], [6.037, 6.415, 6.509], [4.265, 3.652, 8.475], [9.986, 4.864, 14.243], [6.084, 1.781, 9.487], [1.556, 3.837, 8.81], [4.13, 6.155, 11.049], [0.844, 1.93, 6.174], [7.196, 6.24, 7.667], [6.655, 10.052, 5.316], [10.175, 5.834, 5.187], [1.694, 1.784, 10.989], [10.271, 5.708, 9.766], [2.39, 1.992, 6.737], [0.844, 7.904, 10.204], [2.932, 0.793, 10.624], [7.415, 8.677, 5.711], [9.399, 8.94, 11.339], [9.97, 3.062, 9.905], [3.196, 0.904, 9.047], [9.21, 0.554, 7.843], [8.287, 7.394, 8.086], [0.145, 2.298, 11.162], [6.299, 2.237, 5.453], [8.869, 8.301, 5.066], [2.334, 8.366, 10.479], [10.222, 1.77, 7.374], [0.156, 3.291, 12.407], [6.622, 2.372, 12.113], [6.058, 4.295, 12.141], [7.6, 8.695, 7.353], [8.898, 0.265, 9.374], [2.43, 9.941, 6.977], [0.688, 3.777, 13.828], [8.381, 3.72, 18.846], [6.232, 7.976, 19.491], [4.74, 2.819, 18.068], [6.512, 9.097, 23.795], [6.385, 4.094, 18.357], [3.266, 7.96, 19.254], [3.014, 9.1, 23.797], [3.889, 9.302, 13.991], [9.992, 0.346, 20.091], [9.941, 9.79, 18.112], [8.217, 0.577, 18.101], [4.759, 6.695, 21.792], [1.132, 8.49, 14.375], [10.408, 0.066, 16.093], [4.757, 2.697, 23.369], [10.01, 6.658, 23.754], [1.26, 9.419, 21.984], [3.01, 3.845, 23.806], [7.817, 6.152, 17.746], [6.508, 1.404, 23.74], [9.982, 5.855, 19.906], [3.011, 10.534, 22.263], [1.253, 1.449, 21.784], [6.512, 10.535, 22.267], [4.756, 1.444, 21.783], [3.391, 4.128, 16.041], [10.012, 10.539, 22.27], [10.012, 9.102, 23.801], [8.566, 8.627, 19.066], [4.762, 9.417, 21.978], [8.261, 1.448, 21.787], [4.762, 7.951, 23.373], [1.349, 1.696, 19.731], [8.338, 1.852, 19.734], [1.258, 2.697, 23.374], [3.117, 4.075, 18.046], [6.505, 3.846, 23.796], [1.431, 6.8, 19.61], [8.081, 6.799, 19.618], [8.296, 3.996, 15.516], [8.263, 7.951, 23.374], [6.513, 5.493, 20.138], [6.509, 5.285, 22.273], [3.009, 5.286, 22.279], [4.723, 6.678, 19.7], [7.558, 5.789, 15.115], [1.261, 7.953, 23.379], [10.009, 1.406, 23.744], [6.434, 2.696, 19.873], [2.958, 0.224, 20.076], [9.767, 4.102, 16.794], [10.011, 5.288, 22.28], [8.264, 6.697, 21.792], [2.856, 9.67, 18.149], [10.266, 2.92, 19.914], [4.794, 10.405, 18.257], [8.261, 4.171, 21.986], [8.265, 9.42, 21.981], [3.015, 5.544, 20.188], [3.011, 6.658, 23.75], [7.19, 0.145, 11.444], [3.006, 1.404, 23.734], [1.26, 4.172, 21.992], [6.514, 6.655, 23.744], [6.698, 9.622, 18.426], [0.926, 8.478, 18.65], [4.756, 4.168, 21.981], [8.259, 2.699, 23.374], [10.008, 3.848, 23.806], [4.749, 1.529, 19.627], [2.746, 0.614, 16.326], [1.257, 6.7, 21.796], [4.74, 5.427, 18.145], [9.498, 8.339, 16.592], [3.745, 4.649, 14.374], [2.926, 8.185, 14.773], [6.287, 0.64, 14.338], [8.35, 2.451, 14.226], [10.265, 4.206, 18.478], [1.375, 5.392, 18.214], [8.744, 6.016, 13.368], [6.73, 8.536, 16.659], [1.253, 1.449, 16.353], [7.918, 7.304, 16.221], [3.638, 6.564, 14.502], [6.556, 0.253, 20.162], [3.074, 8.408, 16.535], [0.836, 2.589, 14.917], [1.327, 2.858, 17.832], [2.135, 4.464, 13.598], [9.94, 9.091, 14.889], [3.023, 2.806, 19.809], [5.191, 5.775, 12.169], [7.617, 1.052, 13.429], [8.78, 7.722, 14.369], [8.82, 10.29, 13.88], [6.859, 3.416, 16.599], [1.186, 0.421, 18.175]]}, "run_times": ["melt and quench of 2 cells with the learned potential PET-MAD, 64 runs (170 atoms): 2,052 to 5,872 s each on 4 vCPUs (AMD EPYC, Intel Xeon).", "r²SCAN relaxation, 127 runs (170 atoms): 117 to 719 s each on 16 vCPUs (AMD EPYC, Intel Xeon).", "HSE06 single point, 4 runs (170 atoms): 478 to 1,026 s each on 16 vCPUs (AMD EPYC, Intel Xeon)."]}